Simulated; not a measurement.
{"formula": "LaV2Al20", "space_group": "Fd-3m", "property": "plasma frequency and Fermi velocity", "method": {"name": "r²SCAN", "program": "The DFT code and BoltzTraP2 26.3.1", "known_error": "In our tests on 28 metals, its plasma frequencies missed the measured ones by 13% in the median and were mostly too high, most of all in the magnets Fe and FeSn, at 1.7 and 2.6 times the measured."}, "notes": ["BoltzTraP2 interpolated the bands from 511 irreducible k-points. The sums over the Fermi surface are at 300 K, without spin–orbit coupling. The plasma frequency is Drude's, unscreened. All electrons are taken to have one mean free path λ, which isn't calculated. Correlations that make electrons heavier are left out."], "values": {"plasma_frequency_eV": 2.79, "rms_fermi_velocity_1e5_m_per_s": 4.11, "resistivity_times_mean_free_path_1e-16_ohm_m2": 28.3}, "structure": {"origin_choice": 2, "cell": {"a": 14.488}, "sites": [["La", "8a", 0.125, 0.125, 0.125], ["V", "16d", 0.5, 0.5, 0.5], ["Al", "16c", 0, 0, 0], ["Al", "48f", 0.4874, 0.125, 0.125], ["Al", "96g", 0.0584, 0.0584, 0.3268]], "relaxed_in": "r²SCAN", "starting_structure": "a measured one from the Crystallography Open Database"}, "ground_state": {"method": "r²SCAN", "program": "dft", "energy_above_hull_meV_per_atom": 0, "magnetic_order": "none"}, "notes_on_the_results": {"notes": ["On their own k-mesh, these sums have 0.29 states per eV and atom at the Fermi level."]}, "run_times": {"this_property": ["r²SCAN single point with band energies, 11 runs (46 atoms, 4×4×4 k-mesh): from 13 s (bands at 10 k-points) to 3.9 min (bands at 511 k-points) on 16 vCPUs (AMD EPYC), summing to 13 min.", "BoltzTraP2, band interpolation and Boltzmann transport, 6 runs (46 atoms): from 3 s (14 bands, 10 irreducible k-points) to 10 s (15 bands, 511 irreducible k-points) on 4 vCPUs (AMD EPYC), summing to 28 s.", "Together these used 3.4 vCPU-hours."]}}